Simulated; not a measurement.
{"formula": "Fe5Co6Al", "space_group": "Immm", "property": "electric field gradients and quadrupole couplings", "method": {"name": "r²SCAN", "program": "dft", "known_error": "In our tests on 74 crystals, none a known magnet or with a U, 83 quadrupole couplings lay typically 10% from the measured ones, but small ones can be far off, and in four salts with nearly degenerate d orbitals Fe's Mössbauer splittings were mostly 1.6 to 3 times too large."}, "notes": ["The gradients are for atoms at rest. Vzz is the tensor's principal value of largest size. A coupling is the size of eQVzz/h, for the isotope's tabulated quadrupole moment Q (Stone, IAEA, INDC(NDS)-0833, 2021). A site's number counts its element's sites in the structure's order.", "The gradients are those of the magnetic state, whose order, uneven filling of the orbitals or slight distortion can give a site a gradient or an asymmetry that the structure's symmetry forbids. Where it makes a site's atoms differ, the largest is given. An NQR line leaves out the hyperfine field of that order, which would split it.", "The remaining notes are on the crystal's structure and ground state.", "r²SCAN puts the magnetic metals Cr, Fe and Co too low in energy beside many of their compounds, so one that has been made can seem unstable, most of all where that element is among its competing phases.", "r²SCAN can give a metal moments that are too large, or that the real one lacks, and can choose the wrong order."], "values": {"sites": {"Fe1": {"Vzz_1e21_V_per_m2": 1.38, "asymmetry": 0.48}, "Fe2": {"Vzz_1e21_V_per_m2": -0.74, "asymmetry": 0.42}, "Fe3": {"Vzz_1e21_V_per_m2": null}, "Co1": {"Vzz_1e21_V_per_m2": -0.38, "asymmetry": 0.05, "isotope": "59Co", "quadrupole_coupling_size_MHz": 3.81, "highest_NQR_line_MHz": 0.817}, "Co2": {"Vzz_1e21_V_per_m2": null}, "Al": {"Vzz_1e21_V_per_m2": -0.17, "asymmetry": 0.47, "Vzz_axis": "along a", "isotope": "27Al", "quadrupole_coupling_size_MHz": 0.598, "highest_NQR_line_MHz": 0.172}}}, "structure": {"cell": {"a": 4.015, "b": 5.678, "c": 12.056}, "sites": [["Fe", "2a", 0, 0, 0], ["Fe", "4i", 0, 0, 0.3353], ["Fe", "4j", 0.5, 0, 0.1671], ["Co", "4h", 0, 0.2561, 0.5], ["Co", "8l", 0, 0.2468, 0.169], ["Al", "2d", 0.5, 0, 0.5]], "relaxed_in": "r²SCAN", "starting_structure": "a calculated one from the Alexandria database"}, "ground_state": {"method": "r²SCAN", "program": "dft", "energy_above_hull_meV_per_atom": 1, "magnetic_order": "ferromagnetic"}, "notes_on_the_results": {"notes": ["In 10²¹ V/m², Vzz comes out as −0.14 (asymmetry 0.23) at Fe3 and +0.15 (asymmetry 0.79) at Co2. That isn't given as a value, since it changes much with the k-points.", "By Löwdin's projections, Al's p orbital along the axis of Vzz holds 1.00 electrons, and the two across it 0.99 each on average. These counts move charge from anions to cations, so they compare only between sites with like neighbours, and to about 0.03 electron. In our tests an imbalance of under 0.2 electron followed the gradient poorly.", "At Fe1, Fe2 and Co1, a coarser mesh of k-points may change the gradient by up to a quarter, or by 0.04 × 10²¹ V/m² where it is small."]}, "run_times": {"this_property": ["r²SCAN single point with electric field gradients, 2 runs (12 atoms, spin-polarised): 33 s (576 k-points) and 69 s (1,536 k-points) on 16 vCPUs (AMD EPYC).", "r²SCAN single point (12 atoms, 576 k-points, spin-polarised): 54 s on 16 vCPUs (AMD EPYC).", "Together these used 42 vCPU-minutes."]}}